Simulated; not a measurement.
{"formula": "Nb2PdSe2S4", "space_group": "C2/m", "property": "optical response and colour of a metal", "method": {"name": "r²SCAN+rVV10", "program": "dft", "known_error": "In our tests on 21 metals, its reflectance near 633 nm missed the measured one by 4 percentage points in the median, but by 19 to 28 in copper, TiN and AuAl₂, and in an earlier test by 38 in VN."}, "notes": ["The spectrum is that of independent particles, without local fields or spin–orbit coupling. The free electrons' damping isn't calculated, but taken as 0.1 eV. The transitions between bands are smeared by 0.1 eV, and their lifetimes, which would smooth peaks and dips, are left out.", "A reflectance is a flat surface's at normal incidence, and the colour is that of its mirror reflection in daylight. They and ε are means over polarisations. The film is free-standing and has that mean ε, and the sunlight is AM1.5G. The sphere is far smaller than the wavelength, and a value for a range is a mean over photon energy.", "Local fields would change ε most for light polarised perpendicular to its layers.", "The lowest plasmon is taken as the first energy at which ε₁ rises through zero with an ε₂ under 2, or under 5 if that zero is sharp. The strongest peak of energy loss can lie far higher. Over 8 eV ε₁ often grazes zero, so the plasmon can be many eV wide, and another zero could have counted. Its energy hasn't been tested against measurement."], "values": {"unscreened_plasma_energy_of_free_electrons_eV": 2.14, "least_unscreened_plasma_energy_over_polarisations_eV": 0.44, "polarisation_of_plasmon_and_onset": "in the direction in which the crystal conducts best", "lowest_plasmon_eV": 21.19, "interband_onset_eV": null, "reflectance_percent": {"450 nm": 37, "550 nm": 35, "633 nm": 35, "650 nm": 35}, "permittivity_at_633_nm": {"ε1": 11, "ε2": 8.1}, "interband_ε2": {"0.5 eV": 13, "0.75 eV": 7.0, "1 eV": 5.8, "1.25 eV": 5.7, "1.5 eV": 7.0, "2 eV": 8.2, "3 eV": 12, "5 eV": 9.8}, "colour_CIELAB": {"L*": 66, "a*": 1, "b*": -2, "C*": 3}, "sunlight_absorbed_by_an_opaque_piece_percent": 63, "daylight_through_a_10_nm_film_percent": 41, "width_of_hyperbolic_range_eV": 0.17, "absorption_of_a_small_sphere_in_water_um2_per_um3": {"400 to 700 nm": 8.9, "700 to 1350 nm": 5.3}, "mean_interband_ε2_from_800_to_2500_nm": 7.0}, "structure": {"cell": {"a": 12.132, "b": 3.296, "c": 10.108, "beta": 115.3}, "sites": [["Pd", "2a", 0, 0, 0], ["Nb", "4i", 0.3239, 0, 0.7174], ["Se", "4i", 0.3452, 0, 0.4583], ["S", "4i", 0.0097, 0, 0.2367], ["S", "4i", 0.2125, 0, 0.1229]], "relaxed_in": "r²SCAN+rVV10", "starting_structure": "a calculated one from the Open Quantum Materials Database"}, "ground_state": {"method": "r²SCAN+rVV10", "program": "dft", "energy_above_hull_meV_per_atom": 15, "magnetic_order": "none"}, "notes_on_the_results": {"notes": ["The free electrons' plasma energy is 2.14 eV (3.5 along b, 1.1 nearly perpendicular to the ab plane and 0.4 at 3° from a). The plasmon is given for light polarised in the direction in which the crystal conducts best. That polarisation's ε₁ first rises through zero at 1.23 eV, but with an ε₂ of 7.8 that is too damped to count as a plasmon. The lowest zero that is sharp, or has little loss, is the plasmon at 21.19 eV.", "Up to 8 eV, the mean ε₂ of the transitions between bands has local peaks of 14 at 0.5 eV, 12 at 3.0 eV and 12 at 4.4 eV. For light polarised in the direction in which the crystal conducts best, the ε₂ of the transitions between bands is already over 1 at 0.3 eV, the lowest energy that is looked at, so no onset is given. A clear window, in which it stays under 1 just above the plasmon, is looked for only where the plasmon lies under 5 eV.", "At 633 nm, by axis, ε is 6.1 + 7.0i along b, 11 + 4.6i at 14° from a and 15 + 13i at 39° from c. Depending on the polarisation, the reflectance runs from 30 to 43%, a contrast of 13 points.", "Between 0.5 and 5 eV, a small sphere of it in water absorbs with its most prominent peak at 1.44 eV, where its cross-section for each volume is 6.2 μm² per μm³ and ε is 2.2 + 6.7i for the polarisation that absorbs most. By 5 eV that cross-section has risen further, to 44. The sphere's plasmon needs ε₁ near −3.5 and a small ε₂.", "From 0.58 eV to 0.75 eV the crystal is hyperbolic: ε₁ is negative for one polarisation and positive for another, and in both larger in size than ε₂. The loss matters least at 0.68 eV, where ε is −22 + 18i along b and 11 + 1.4i at 18° from a. Its lower end is set by the negative ε₁, and just beyond it ε is −33 + 33i along b. Its upper end is set by the negative ε₁, and just beyond it ε is −14 + 14i along b."]}, "run_times": {"this_property": ["r²SCAN+rVV10 single point with independent-particle optics (9 atoms, 400 k-points, 119 bands, k·p interpolation between the k-points): 38 s on 16 vCPUs (AMD EPYC)."]}}